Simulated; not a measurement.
{"title": "Dissociative adsorption, on bare Pt(111): AlMe₂(OiPr) monomer dissociates at its bond to Me", "sort": "dissociative adsorption", "process": "Steps of this sort occur in chemical vapour and atomic layer deposition. These molecules and this surface are one of many combinations that were calculated for comparison, and need not be a working process.", "equation": "AlMe₂(OiPr) → AlMe(OiPr)* + Me*", "notation": "A star marks what is bound to the surface. Me is methyl and OiPr is isopropoxo. AlMe₂(OiPr) arrives as a monomer. Such compounds can form dimers or chains, and the energies leave out what it takes to part those.", "surface": "bare Pt(111)", "molecules": ["AlMe₂(OiPr), isopropoxodimethylaluminium (DMAI)"], "series": [{"series": "on several surfaces: AlMe₂(OiPr) monomer dissociates at its bond to Me", "what_changes": "the surface", "here": "bare Pt(111)"}, {"series": "on bare Pt(111): a precursor of Al dissociates at its bond to Me", "what_changes": "the rest of the precursor", "here": "AlMe₂(OiPr) monomer"}], "method": {"slab": "The slab was cut from the bulk crystal, with 4 atomic layers. The lowest 2 are held at the bulk's places. The cell has r²SCAN+rVV10's own lattice constants. For this record DFT relaxed all but the 32 held atoms of the slab's 64 (Pt₆₄), in a periodic cell of 11.10 by 11.10 Å at 120° (1.07 nm²) that is 27.5 Å high.", "dft": "Plane-wave PAW DFT in our DFT code, with a cutoff of 570 eV (around which the plane waves fade out), a 3×3 mesh of k-points centred on Γ, Gaussian smearing of 0.2 eV and a dipole correction. Each gas is one molecule in a box, at the same cutoff. Structures were converged on r²SCAN+rVV10's own forces, to 0.03 eV/Å unless a doubt says otherwise, by our optimiser, in which a learned potential only chooses the next point. Each energy is then a single point with a search for lower electronic states, magnetic ones included. The values in rev-vdW-DF2 and RPBE are such single points on r²SCAN+rVV10's structures, and not those methods' own minima or saddles. RPBE has no dispersion term, so can put a state that dispersion binds, as it does a large adsorbed molecule, far too high.", "search": "Paths were searched with the potential PET-MAD (PET-MAD-S 1.6, learned from r²SCAN without spin), with D3(BJ) added. From 4 choices of reacting atoms it relaxed 224 poses with the bonds half made, tried to climb from 32 of them to saddles, and drove the bonds from 20 other starts, and found 15 paths, repeats included. The choices were of these sorts: over one Pt atom; with the molecule's Al brought to a Pt atom bonded to nine Pt, and its C to a Pt atom bonded to nine Pt. A second learned potential made 172 further searches for saddles and relaxed 200 poses of the adsorbed gas. The path that is given began as the second potential's proposal. 11 of the lowest paths were then tried in DFT. The record gives one that runs downhill from the gas if there is one, and otherwise the lowest, preferring those without side reactions. Each saddle has a negative curvature in DFT, and was followed down on both sides. A lower path, or another reaction altogether, may exist. Any barrier between the gas and the path's start wasn't searched for in DFT.", "zero_point_terms": "They are harmonic, from the vibrations of 12 atoms at and around the reacting bonds, with all the others held. Each is for r²SCAN+rVV10's own states, and needn't suit a method whose value is between others. None is given for a value whose free molecule isn't wholly among those atoms.", "warnings": "The optimiser's points go through the program's interface for dynamics, which can warn of a trajectory's energy whenever the search jumps to an unrelated structure. A real change of electronic state at a given structure shows against its single point, and is then listed as a doubt."}, "known_errors": ["This sort of step missed our check against measurements. Against 10 barriers from the gas to the dissociation of H₂, CH₄ and NH₃ on elemental metals, derived from experiments, r²SCAN+rVV10 was off by 0.34 eV on average (55% of their mean size), and too low in 9. Of 24 differences over 0.3 eV between those cases, r²SCAN+rVV10 had the right sign in 24, and was off by 0.26 eV (35%) on average. Most of the references are for a rigid face, where ours relaxes. That of H₂ on Ru is on the way in from the gas, where ours is a later saddle. No precursor was checked.", "In 97 random steps of this kind, searched with one potential, a second search with twice the tries found a path more than 0.1 eV lower, or one with no barrier, in 16, where barriers averaged 0.9 eV. Three slower ones hadn't ended, and neither search can find a mechanism that wasn't among its routes.", "On our structures, mostly of non-metals, VASP's single points repeated 133 of r²SCAN+rVV10's barriers to 0.008 eV on average (1% of their mean size), and 159 reaction energies to 0.012 eV (1%). A finer k-mesh moved such values by under 0.01 eV on average (under 1%), and by 0.17 eV at most.", "Energies are electronic ones, extrapolated to no smearing, with no zero-point, thermal or entropy terms and no spin–orbit coupling. They hold for this slab and coverage, and the slab's size wasn't varied for this case."], "doubts": ["Some of these results are doubtful; see the notes after them."], "reacting_bonds": {"site_and_mechanism": "with the molecule's Al brought to a Pt atom bonded to nine Pt, and its C to a Pt atom bonded to nine Pt", "bonds_to_break": ["Al65–C66"], "pairs_that_the_search_drew_together": ["Al65–Pt60", "C66–Pt57"]}, "outcome": "One saddle was found on the path.", "values": [{"quantity": "barrier, for a later part of the step", "definition": "The energy of the saddle less that of intermediate 1.", "eV": {"r²SCAN+rVV10": 0.06, "rev-vdW-DF2": 0.02, "RPBE": 0.0}, "agreement": "The slab's 2 methods with dispersion span 0.04 eV.", "zero_point_term_to_add_eV": {"r²SCAN+rVV10": -0.01}}, {"quantity": "saddle's energy from the gas, for a later part of the step", "definition": "The energy of the saddle less that of the reactants apart. It's negative where the saddle lies below the gas's level.", "eV": {"r²SCAN+rVV10": -2.84, "rev-vdW-DF2": -2.36, "RPBE": -0.66}, "agreement": "The slab's 2 methods with dispersion agree on the sign, and span 0.48 eV, or 17% of r²SCAN+rVV10's value. RPBE, without dispersion, has the same sign as r²SCAN+rVV10."}, {"quantity": "reverse barrier, for a part of the step", "definition": "The energy of the saddle less that of the path's end.", "eV": {"r²SCAN+rVV10": 0.41, "rev-vdW-DF2": 0.39, "RPBE": 0.39}, "agreement": "The slab's 2 methods with dispersion span 0.02 eV, or 5% of r²SCAN+rVV10's value.", "zero_point_term_to_add_eV": {"r²SCAN+rVV10": 0.0}}, {"quantity": "reaction energy", "definition": "The energy of the path's end less that of the reactants apart. It's negative where the step releases energy. The product is the minimum in which this path ends, and may not be the lowest.", "eV": {"r²SCAN+rVV10": -3.25, "rev-vdW-DF2": -2.74, "RPBE": -1.05}, "agreement": "The slab's 2 methods with dispersion agree on the sign, and span 0.51 eV, or 16% of r²SCAN+rVV10's value. RPBE, without dispersion, has the same sign as r²SCAN+rVV10."}], "rate_constants": {"about": "log₁₀ of rates in s⁻¹ over one saddle at one site, by harmonic transition-state theory. Each takes its method's energies, and r²SCAN+rVV10's quantum vibrations of the atoms that the zero-point terms cover, with those under 50 cm⁻¹ raised to that. The spread is that of the methods with dispersion. It isn't the whole error, since tunnelling, other paths, anharmonic motion and the other atoms' entropy are left out. None is given where a barrier is too low for the theory, or from a molecule that the method binds by under 3kT. They haven't been checked against measurements, and aren't rates of growth or etching.", "tables": [{"of": "Backwards from the path's end over the saddle. That saddle is only a later part's, and an earlier one may lie higher.", "rates": [{"celsius": 100, "log10_per_second": {"r²SCAN+rVV10": 6.8, "rev-vdW-DF2": 7.1, "RPBE": 7.0}, "spread_in_decades": 0.3}, {"celsius": 200, "log10_per_second": {"r²SCAN+rVV10": 8.0, "rev-vdW-DF2": 8.2, "RPBE": 8.1}, "spread_in_decades": 0.2}, {"celsius": 300, "log10_per_second": {"r²SCAN+rVV10": 8.7, "rev-vdW-DF2": 8.9, "RPBE": 8.9}, "spread_in_decades": 0.2}, {"celsius": 400, "log10_per_second": {"r²SCAN+rVV10": 9.2, "rev-vdW-DF2": 9.4, "RPBE": 9.4}, "spread_in_decades": 0.2}]}]}, "notes": ["Where two minima follow each other on the path, the saddle between them wasn't located. They can differ in conformation or in bonding.", "A separate search over sites and conformers found no product of this equation alone that lies more than 0.05 eV below this path's."], "states": {"about": "All of these are r²SCAN+rVV10's, unless a key names another method. An atom's number is its place in the cell, and a bonded neighbour is any atom within about 1.3 times the sum of the covalent radii, which at a saddle can be a mere contact. Energies count from the surface before the step, with any arriving gas far away. An imaginary wavenumber is from DFT's curvature along a direction that the optimiser's model gave, so its size is a lower limit. Where a molecule has no bound empty level, its LUMO is a state of its box. A d band's centre is taken from 10 eV below the Fermi level to 5 eV above. The dipole is the whole cell's, and is positive where its positive end is on top.", "in_order": [{"state": "the surface before the step", "is": "a minimum", "bonded_neighbours_Å": {"Pt57": "9 Pt at 2.78 to 2.79", "Pt60": "9 Pt at 2.77 to 2.79"}, "bader_charges_e": {"Pt57": -0.05, "Pt60": -0.05}, "work_function_eV": 5.82, "d_band_centres_from_the_fermi_level_eV": {"Pt57": -2.42, "Pt60": -2.43}, "dipole_e_Å": 0.0}, {"state": "the arriving gas", "is": "a molecule of AlC₅H₁₃O", "lengths_Å": {"Al65–C66": 1.94}, "bonded_neighbours_Å": {"Al65": "O77 1.70, C66 1.94, C70 1.95", "C66": "H68 1.09, H69 1.09, H67 1.09, Al65 1.94"}, "bader_charges_e": {"Al65": 2.4, "C66": -0.76}, "homo_lumo_gap_eV": {"r²SCAN+rVV10": 5.97}}, {"state": "the path's start", "is": "a minimum", "energy_eV": -2.89, "lengths_Å": {"Al65–C66": 2.45, "Al65–Pt60": 2.41, "C66–Pt57": 2.1}, "other_bonds_since_the_reactants": "Pt56–Al65, Pt56–O77 and Pt57–Al65 formed"}, {"state": "intermediate 1", "is": "a minimum", "energy_eV": -2.9, "lengths_Å": {"Al65–C66": 2.48, "Al65–Pt60": 2.4, "C66–Pt57": 2.1}, "bonded_neighbours_Å": {"Pt57": "C66 2.10, Al65 2.62, 9 Pt at 2.78 to 2.96", "Pt60": "Al65 2.40, 9 Pt at 2.73 to 2.88", "Al65": "O77 1.78, C70 1.95, C66 2.48, Pt60 2.40, Pt57 2.62, Pt56 2.85", "C66": "H67 1.09, H69 1.09, H68 1.10, Pt57 2.10, Al65 2.48"}, "bader_charges_e": {"Pt57": -0.17, "Pt60": -0.55, "Al65": 2.39, "C66": -0.22, "sum over the atoms from the gas": 0.83}, "work_function_eV": 4.72, "dipole_e_Å": 0.65, "other_bonds_since_the_reactants": "Pt56–Al65, Pt56–O77 and Pt57–Al65 formed"}, {"state": "the saddle", "is": "a saddle", "energy_eV": -2.84, "lengths_Å": {"Al65–C66": 2.82, "Al65–Pt60": 2.35, "C66–Pt57": 2.07}, "imaginary_wavenumber_per_cm": 54, "bonded_neighbours_Å": {"Pt57": "C66 2.07, 9 Pt at 2.77 to 2.96, Al65 3.08", "Pt60": "Al65 2.35, 9 Pt at 2.74 to 2.89", "Al65": "O77 1.76, C70 1.94, Pt60 2.35, Pt56 2.84, Pt57 3.08", "C66": "H69 1.09, H67 1.09, H68 1.09, Pt57 2.07"}, "bader_charges_e": {"Pt57": 0.02, "Pt60": -0.68, "Al65": 2.36, "C66": -0.15, "sum over the atoms from the gas": 0.85}, "work_function_eV": 4.67, "dipole_e_Å": 0.67, "other_bonds_since_the_reactants": "Pt56–Al65 and Pt56–O77 formed"}, {"state": "the path's end", "is": "a minimum", "energy_eV": -3.25, "lengths_Å": {"Al65–C66": 3.73, "Al65–Pt60": 2.47, "C66–Pt57": 2.06}, "bonded_neighbours_Å": {"Pt57": "C66 2.06, 9 Pt at 2.75 to 2.92", "Pt60": "Al65 2.47, 9 Pt at 2.75 to 2.84", "Al65": "O77 1.79, C70 1.95, Pt55 2.46, Pt60 2.47, Pt56 2.88", "C66": "H68 1.09, H69 1.09, H67 1.09, Pt57 2.06"}, "bader_charges_e": {"Pt57": 0.08, "Pt60": -0.48, "Al65": 2.35, "C66": -0.08, "sum over the atoms from the gas": 0.93}, "work_function_eV": 4.83, "dipole_e_Å": 0.58, "other_bonds_since_the_reactants": "Pt55–Al65, Pt56–Al65 and Pt56–O77 formed"}]}, "structures": {"about": "Positions in Å of the reacting groups and the atoms that hold them, with the vacuum along +z. The slab is periodic in its plane, so two bonded atoms may be printed a cell apart. The minima and saddles are r²SCAN+rVV10's.", "the path's start": "Pt55 5.54 1.58 12.78; Pt56 4.07 3.98 12.85; Pt57 5.52 6.47 13.06; Pt60 6.94 3.98 12.82; Al65 5.93 4.67 14.89; C66 5.36 7.04 15.08; H67 6.33 7.15 15.56; H68 4.69 6.40 15.67; H69 4.87 8.02 15.08; C70 7.06 4.59 16.48; H71 7.95 5.21 16.34; H72 7.40 3.57 16.65; H73 6.55 4.93 17.39; C74 3.05 4.04 17.06; C75 3.51 3.20 15.89; C76 4.33 1.99 16.29; O77 4.26 4.05 15.00; H78 2.42 3.45 17.73; H79 2.47 4.90 16.71; H80 3.91 4.41 17.63; H81 2.63 2.87 15.31; H82 4.66 1.44 15.41; H83 5.21 2.29 16.87; H84 3.73 1.32 16.91", "the saddle": "Pt55 5.54 1.59 12.80; Pt56 4.06 4.01 12.85; Pt57 5.52 6.45 13.05; Pt60 6.95 4.00 12.82; Al65 5.97 4.06 14.95; C66 5.45 6.83 15.08; H67 6.44 6.68 15.53; H68 4.69 6.20 15.56; H69 5.16 7.87 15.23; C70 7.02 4.08 16.58; H71 7.96 4.63 16.42; H72 7.29 3.06 16.87; H73 6.49 4.55 17.42; C74 2.16 3.81 16.25; C75 3.32 2.97 15.78; C76 4.05 2.25 16.90; O77 4.23 3.81 15.06; H78 1.40 3.19 16.74; H79 1.69 4.31 15.40; H80 2.49 4.57 16.96; H81 2.95 2.21 15.06; H82 4.86 1.64 16.49; H83 4.46 2.96 17.62; H84 3.36 1.59 17.42", "the path's end": "Pt55 5.54 1.58 12.85; Pt56 4.10 4.06 12.88; Pt57 5.54 6.48 13.00; Pt60 6.94 4.04 12.87; Al65 5.92 2.97 14.84; C66 5.57 6.68 15.05; H67 6.44 6.14 15.43; H68 4.64 6.24 15.42; H69 5.63 7.74 15.30; C70 6.98 2.62 16.43; H71 8.04 2.54 16.16; H72 6.68 1.68 16.91; H73 6.87 3.42 17.16; C74 2.42 4.55 16.29; C75 3.14 3.31 15.80; C76 3.55 2.37 16.92; O77 4.30 3.72 15.05; H78 1.47 4.27 16.77; H79 2.19 5.21 15.45; H80 3.03 5.10 17.01; H81 2.49 2.76 15.10; H82 4.03 1.48 16.52; H83 4.23 2.87 17.62; H84 2.66 2.05 17.47"}, "notes_on_the_results": {"doubts": ["Off the path, the search met a minimum at -3.08 eV in r²SCAN+rVV10, in which bonds have already changed (Pt57–Al65, Pt57–C70 and Pt61–Al65 formed, and Al65–C66 and Al65–C70 parted). So there may be an easier way, and no value counts from it.", "At the path's start Al65–C66 parted already. No saddle was located for that, and one may lie higher.", "Another proposed path, which might be lower, came to nothing in DFT. It reacted in another way first.", "The program warned of the electronic state or energy of the surface before the step (unconfirmed nonmagnetic state).", "The program warned of the electronic state or energy of the path's start (unconfirmed nonmagnetic state).", "The program warned of the electronic state or energy of intermediate 1 (unconfirmed nonmagnetic state).", "The program warned of the electronic state or energy of the saddle (unconfirmed nonmagnetic state).", "The program warned of the electronic state or energy of the path's end (unconfirmed nonmagnetic state)."]}, "run_times": ["search for the step's paths with the learned potential PET-MAD and D3(BJ) (84 atoms): 3,398 s on 16 vCPUs (Intel Xeon).", "first guesses at the step's saddles with the learned potential PET-MAD and D3(BJ) (84 atoms): 308 s on 16 vCPUs (Intel Xeon).", "searches for saddles and their ends with a learned potential, and not DFT, 3 runs (84 atoms): 13 to 364 s each on one shared H100.", "turning groups about their bonds, with no energies: 2 s on 4 vCPUs (Intel Xeon).", "relaxations with a learned potential, and not DFT, 2 runs (84 atoms): 17 to 32 s each on one shared H100.", "checks of the proposed structures with the learned potential PET-MAD and D3(BJ), 2 runs (84 atoms): 58 to 112 s each on 8 vCPUs (Intel Xeon).", "r²SCAN+rVV10 relaxation in our DFT code, with the learned potential PET-MAD choosing the steps, 9 runs (64 to 84 atoms): 159 to 549 s each on 16 vCPUs (AMD EPYC, Intel Xeon).", "r²SCAN+rVV10 single point in our DFT code, with a search for lower electronic states, 13 runs (64 to 84 atoms): 1,998 to 6,429 s each on 16 vCPUs (AMD EPYC, AMD EPYC 9755, Intel Xeon, Intel Xeon 6975P-C).", "r²SCAN+rVV10 relaxation of a molecule in our DFT code, with the learned potential PET-MAD choosing the steps (20 atoms): 153 s on 8 vCPUs (Intel Xeon).", "r²SCAN+rVV10 single point of a molecule in our DFT code, with a search for lower electronic states (20 atoms): 89 s on 8 vCPUs (AMD EPYC 9755).", "r²SCAN+rVV10 search for saddles and their ends in our DFT code, with the learned potential PET-MAD choosing the steps (84 atoms): 10,761 s on 16 vCPUs (AMD EPYC).", "search for the lowest product with the learned potential PET-MAD and D3(BJ) (84 atoms): 384 s on 16 vCPUs (AMD EPYC).", "rev-vdW-DF2 single point of a molecule in our DFT code, with a search for lower electronic states (20 atoms): 92 s on 8 vCPUs (Intel Xeon).", "RPBE single point of a molecule in our DFT code, with a search for lower electronic states (20 atoms): 60 s on 8 vCPUs (Intel Xeon).", "rev-vdW-DF2 single point in our DFT code, with a search for lower electronic states, 2 runs (64 to 84 atoms): 528 to 630 s each on 16 vCPUs (AMD EPYC).", "RPBE single point in our DFT code, with a search for lower electronic states, 2 runs (64 to 84 atoms): 536 to 792 s each on 16 vCPUs (AMD EPYC, Intel Xeon 6975P-C).", "rev-vdW-DF2 single points on 3 structures in our DFT code, with a search for lower electronic states (84 atoms): 2,287 s on 16 vCPUs (Intel Xeon).", "RPBE single points on 3 structures in our DFT code, with a search for lower electronic states (84 atoms): 2,289 s on 16 vCPUs (Intel Xeon 6975P-C).", "r²SCAN+rVV10 force constants by finite differences in our DFT code, 5 runs (64 to 84 atoms): 794 to 5,410 s each on 16 vCPUs (AMD EPYC, Intel Xeon, Intel Xeon 6975P-C).", "r²SCAN+rVV10 force constants by finite differences in our DFT code (20 atoms): 1,080 s on 8 vCPUs (Intel Xeon)."]}